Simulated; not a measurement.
{"formula": "BaPd2InSb", "space_group": "P4/nmm", "property": "relaxed structure and formation energy", "method": {"name": "r²SCAN", "program": "dft", "known_error": "On compounds other than oxides and halides in our tests, it missed measured formation enthalpies by 0.06 eV per atom and volumes by 1.6% on average. Its competing phases and elements may have used any of our builds. Put on one zero, their energies agreed within 0.13 meV per atom in nine of ten, but about one magnetic run in fifty ended in another state."}, "notes": ["A learned potential took the relaxation's first steps, and DFT finished it. No distortion of lower symmetry was looked for, except any that an order of spins or orbitals brings, so the crystal may be unstable against one.", "The values with spin–orbit coupling rest on a further run, with no atom moved. All the others leave it out.", "The hull is built from a list of measured and predicted phases of these elements, in the same method. Most of those were relaxed by a learned potential and then loosely by DFT, which in a few left the potential's cell as it was.", "In our tests the cohesive energies of 22 transition metals missed by 0.4 eV per atom on average, and a compound carries its elements' errors in proportion.", "The states at the Fermi level are averaged over about 0.1 eV.", "A label such as Pd1 counts that element's sites, in the structure's order.", "Our list of phases has no other structure of this formula, so none was compared."], "structure": {"origin_choice": 2, "cell": {"a": 4.739, "c": 10.909}, "sites": [["Ba", "2c", 0.25, 0.25, 0.2388], ["Pd", "2a", 0.75, 0.25, 0], ["Pd", "2c", 0.25, 0.25, 0.6305], ["In", "2b", 0.75, 0.25, 0.5], ["Sb", "2c", 0.25, 0.25, 0.8773]], "relaxed_in": "r²SCAN", "before_relaxation": {"source": "a calculated one from the Open Quantum Materials Database", "space_group": "P4/nmm", "origin_choice": 2, "cell": {"a": 4.78, "c": 10.893}, "sites": [["Ba", "2c", 0.25, 0.25, 0.2388], ["Pd", "2a", 0.75, 0.25, 0], ["Pd", "2c", 0.25, 0.25, 0.6301], ["In", "2b", 0.75, 0.25, 0.5], ["Sb", "2c", 0.25, 0.25, 0.8769]]}}, "values": {"formation_energy_eV_per_atom": -0.805, "energy_above_hull_meV_per_atom": 49, "cohesive_energy_eV_per_atom": 3.84, "band_gap_eV": 0.0, "states_at_fermi_level_per_eV_per_atom": 0.73, "unenhanced_sommerfeld_coefficient_mJ_per_K2_per_mol_of_atoms": 1.72, "density_g_per_cm3": 7.95, "volume_Å3_per_atom": 24.5, "magnetic_order": "none", "formation_energy_with_spin_orbit_eV_per_atom": -0.802, "band_gap_with_spin_orbit_eV": 0.0, "states_at_fermi_level_with_spin_orbit_per_eV_per_atom": 0.73, "dimensions_of_bonding": 3, "is_polar": false, "nearest_neighbours_Å": {"Pd–Sb": 2.69, "Pd–In": 2.76, "Ba–Pd": 3.52}, "neighbours": {"Ba": "8 Pd (4 at 3.52 and 4 at 3.64 Å), 4 Sb at 3.58 Å and 4 In at 3.71 Å [1 more Sb at 3.94 Å]", "Pd1": "4 Sb at 2.72 Å, 4 Pd at 3.35 Å and 4 Ba at 3.52 Å", "Pd2": "1 Sb at 2.69 Å, 4 In at 2.76 Å and 4 Ba at 3.64 Å", "In": "4 Pd at 2.76 Å, 4 In at 3.35 Å and 4 Ba at 3.71 Å [distorted cuboctahedron]", "Sb": "5 Pd (1 at 2.69 and 4 at 2.72 Å) and 4 Ba at 3.58 Å [1 more Ba at 3.94 Å]"}, "lowest_mixture_of_other_formulas": [{"formula": "Pd13In9", "space_group": "P-3m1", "share_of_atoms": 0.489, "formation_energy_eV_per_atom": -0.588, "structure_is_by_analogy": true}, {"formula": "Ba3Pd4Sb4", "space_group": "C2/m", "share_of_atoms": 0.244, "formation_energy_eV_per_atom": -0.961, "structure_is_from": "Alexandria"}, {"formula": "Ba5Sb4", "space_group": "Cmce", "share_of_atoms": 0.2, "formation_energy_eV_per_atom": -1.313, "structure_is_from": "the Materials Project"}, {"formula": "BaPdSb", "space_group": "P-6m2", "share_of_atoms": 0.067, "formation_energy_eV_per_atom": -1.031, "structure_is_by_analogy": true}], "energy_above_that_mixture_meV_per_atom": 49}, "notes_on_the_results": {"notes": ["The formation energy is relative to bcc Ba, fcc Pd (ferromagnetic in r²SCAN, unlike the real metal; the moments lower that metal by about 10 meV per Pd atom), tetragonal In and rhombohedral Sb.", "No lower state came from starting with parallel spins."]}, "run_times": {"relaxation_and_ground_state": ["The learned potential PET-MAD, first guess at the structure, which DFT may not use (10 atoms): 12 s on 4 vCPUs (AMD EPYC).", "r²SCAN single point, 5 runs (10 atoms): from 10 s (128 k-points, light settings) to 22 s (384 k-points) on 4 vCPUs (AMD EPYC), summing to 84 s.", "r²SCAN relaxation (10 atoms, 192 k-points, 5 steps): 11 s on 16 vCPUs (AMD EPYC).", "r²SCAN single point with band energies (10 atoms, 196 k-points, bands at 101 k-points): 12 s on 16 vCPUs (AMD EPYC).", "r²SCAN single point with density of states (10 atoms, 72 k-points, 576-point k-mesh for the density of states): 23 s on 4 vCPUs (AMD EPYC).", "r²SCAN+SOC single point with density of states (10 atoms, 72 k-points, 576-point k-mesh for the density of states): 27 s on 16 vCPUs (AMD EPYC).", "Together these used 21 vCPU-minutes."]}}